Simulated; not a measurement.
{"formula": "K3Ge2I7", "space_group": "I4/mmm", "property": "orbital make-up of the electronic states", "method": {"name": "r²SCAN+rVV10, with Löwdin's projections of the states", "program": "our DFT code", "known_error": "In our tests on 61 crystals, our DFT code and VASP agreed within 0.05 eV on a centre and 1 point on a share nine times in ten, but another choice of orbitals often changes a share by 10 to 60% of itself, and typically moves a centre by 0.1 eV, or by 0.3 for an early metal's d and 0.7 for a metal's p."}, "notes": ["Our DFT code projects the states on free atoms' orbitals, made orthogonal by Löwdin's method, and our own script averages over energy, so counts and shares are approximate.", "A shell's centre is the mean energy of the middle 80% of its filled states, over all its element's atoms, and its marks are the means around their 10% and 90% points. Its count includes its share of the bonds, so a formally empty shell has one too.", "Energies are from the valence-band top, and states are counted down to −17 eV. A shell may have gaps between its marks, so its centre is a mean and needn't be a level. Weight in a distant band can pull a mark far out, and the centre too.", "The shares of the highest filled and the lowest empty state are means over any states that are degenerate with them. Those within 0.3 eV can differ, since a flatter band nearby can outweigh that state.", "The rest of the states lies in shells that aren't named, such as most elements' outer s, or in no orbital, as between the atoms. Most metals' empty p shells aren't projected on, so their neighbours' counts and shares take in part of that weight.", "These states are calculated without spin–orbit coupling, which would split I 5p.", "The remaining notes are on the crystal's structure and ground state.", "With spin–orbit coupling a gap in r²SCAN+rVV10 is usually too narrow, so it needn't be nearer the real one than the gap without."], "caution": "The crystal's structure or ground state is in some doubt; see the notes after the results.", "values": {"filled_shells": {"K 3p": {"electrons_per_atom": 6.0, "centre_eV": -14.4, "lower_mark_eV": -14.6, "upper_mark_eV": -14.3}, "Ge 4s": {"electrons_per_atom": 1.9, "centre_eV": -7.27, "lower_mark_eV": -11.3, "upper_mark_eV": -1.1}, "Ge 4p": {"electrons_per_atom": 2.0, "centre_eV": null, "lower_mark_eV": null, "upper_mark_eV": -2.1}, "I 5p": {"electrons_per_atom": 5.4, "centre_eV": -2.41, "lower_mark_eV": -4.2, "upper_mark_eV": -1.4}}, "shares_within_0.3_eV_of_the_valence_band_top_percent": {"I 5p": 60, "Ge 4s": 31, "Ge 4p": 6, "the rest": 3}, "shares_within_0.3_eV_of_the_conduction_band_bottom_percent": {"Ge 4p": 77, "I 5p": 7, "the rest": 16}, "shares_of_the_highest_filled_state_percent": {"I 5p": 64, "Ge 4s": 34, "the rest": 2}, "shares_of_the_lowest_empty_state_percent": {"Ge 4p": 81, "I 5p": 3, "the rest": 16}}, "structure": {"cell": {"a": 5.811, "c": 29.08}, "sites": [["K", "2a", 0, 0, 0], ["K", "4e", 0, 0, 0.1771], ["Ge", "4e", 0, 0, 0.3954], ["I", "2b", 0, 0, 0.5], ["I", "4e", 0, 0, 0.2962], ["I", "8g", 0, 0.5, 0.0989]], "relaxed_in": "r²SCAN+rVV10", "starting_structure": "a calculated one from the Alexandria database"}, "ground_state": {"method": "r²SCAN+rVV10", "program": "our DFT code", "energy_above_hull_meV_per_atom": 61, "magnetic_order": "none"}, "notes_on_the_results": {"notes": ["Part of Ge 4p lies far down, among the s bands, which pull its lower mark down to −12.7 eV, and can pull its centre too, which comes out at −4.81 eV, so neither is given as a value.", "The highest energy at which K 3p holds most of the states is −14.25 eV, and the next band begins 0.50 eV above that.", "The remaining notes are on the crystal's structure and ground state.", "At its size, the gap in r²SCAN+rVV10 is typically 20 to 40% too narrow, by our tests, and can be under half the real one."]}, "run_times": {"this_property": ["Our DFT code, r²SCAN+rVV10 single point with density of states (12 atoms, 5×5×5 k-mesh, 10×10×10 k-mesh for the density of states): 58 s on 16 vCPUs (Intel Xeon)."]}}